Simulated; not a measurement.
{"formula": "KSm(SO4)2·H2O", "space_group": "P2_1/c", "property": "effective masses", "method": {"name": "r²SCAN without spin–orbit coupling or phonons, as the bare bands' conductivity masses, averaged over each edge's carriers at 300 K", "program": "Our DFT code and BoltzTraP2 26.3.1"}, "notes": ["A carrier's mass is the harmonic mean over directions.", "The distance to the next band is the least at one k-point, among the states within 0.1 eV of the edge.", "A density-of-states mass gives the effective density of states at 300 K, and can lie under the conductivity mass where a band isn't parabolic.", "Real 4f levels, which are left out, can lie within the gap, and then take the place of a band edge.", "The remaining notes are on the crystal's structure and ground state.", "Sm is calculated as trivalent, with its 4f electrons held in the core, so their moment and levels are left out. Its PAW file is pslibrary's, regenerated with an added f projector that was set by agreement with VASP.", "Sm's empty 4f level may really lie below the conduction band, and narrow the gap.", "The gap in r²SCAN is usually too narrow, unless a real 4f level lies inside it."], "caution": "Some of these results are doubtful; see the notes after them.", "structure": {"cell": {"a": 9.995, "b": 8.466, "c": 10.274, "beta": 118.54}, "sites": [["K", "4e", 0.2144, 0.1863, 0.1907], ["Sm", "4e", 0.265, 0.658, 0.033], ["H", "4e", 0.2765, 0.5166, 0.4301], ["H", "4e", 0.4064, 0.5018, 0.5923], ["S", "4e", 0.0499, 0.6307, 0.1766], ["S", "4e", 0.4794, 0.6832, 0.8896], ["O", "4e", 0.0539, 0.7447, 0.0683], ["O", "4e", 0.0695, 0.7124, 0.3111], ["O", "4e", 0.0988, 0.0502, 0.3896], ["O", "4e", 0.1774, 0.5185, 0.2129], ["O", "4e", 0.3048, 0.545, 0.5321], ["O", "4e", 0.3309, 0.6013, 0.8359], ["O", "4e", 0.4049, 0.079, 0.6143], ["O", "4e", 0.4603, 0.6813, 0.2904], ["O", "4e", 0.476, 0.2612, 0.959]], "relaxed_in": "r²SCAN", "starting_structure": "a calculated one from the Materials Project"}, "values": {"electron_mass_mₑ": 0.63, "electron_masses_by_direction_mₑ": {"at 8° from a": 0.6, "along b": 0.62, "at 8° from the normal to the ab plane": 0.68}, "electron_density_of_states_mass_mₑ": 0.62, "effective_density_of_conduction_states_at_300_K_per_cm3": 1.2e+19, "conduction_bottom_at": "Γ", "distance_to_the_next_conduction_band_eV": 0.32, "hole_mass_mₑ": 16, "hole_masses_by_direction_mₑ": {"at 10° from [101]": 11, "along b": 17, "at 9° from [10−1]": 26}, "hole_density_of_states_mass_mₑ": 11, "effective_density_of_valence_states_at_300_K_per_cm3": 8.6e+20, "valence_top_at": "Γ", "distance_to_the_next_valence_band_eV": 0.0}, "ground_state": {"method": "r²SCAN", "program": "our DFT code", "energy_above_hull_meV_per_atom": 2, "magnetic_order_without_4f_moments": "none"}, "notes_on_the_results": {"on_the_method": {"known_error": "We have no test on bands as narrow as its holes', whose masses depend strongly on the functional, and whose real carriers often hop as small polarons."}}, "run_times": {"this_property": ["Our DFT code, r²SCAN single point with band energies, 5 runs (60 atoms, 16 k-points): from 22 s (bands at 26 k-points) to 1.9 min (bands at 320 k-points) on 16 vCPUs (AMD EPYC), summing to 6.7 min.", "BoltzTraP2, band interpolation and Boltzmann transport (60 atoms, 19 bands, 304 irreducible k-points): 7 s on 4 vCPUs (AMD EPYC).", "Together these used 1.8 vCPU-hours."]}}